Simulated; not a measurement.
{"formula": "ScOBr", "space_group": "Pmmn", "property": "band gap under pressure", "method": {"name": "r²SCAN+rVV10, from cells of slightly less and more volume with the shape and atoms relaxed, at 0 K", "program": "dft", "known_error": "In our tests of r²SCAN on nine mostly stiff crystals without moments, the gap's dE/d ln V was on average 1.0 eV from the measured one and its dE/dP 7 meV per GPa, though a soft crystal's error per GPa can be many times that."}, "notes": ["Its molecules, chains or layers are only weakly bound to one another, so the modulus, and any slope per GPa, is rough.", "The remaining notes are on the crystal's structure and ground state.", "The gap in r²SCAN+rVV10 is typically 20 to 30% too narrow, by our tests."], "caution": "Some of these results are doubtful; see the notes after them.", "values": {"gap_slope_with_pressure_meV_per_GPa": 38.9, "gap_slope_with_log_volume_eV": -1.11, "least_direct_gap_slope_with_log_volume_eV": -0.15, "hydrostatic_bulk_modulus_GPa": 28.7}, "structure": {"origin_choice": 2, "cell": {"a": 3.547, "b": 3.936, "c": 8.656}, "sites": [["Sc", "2a", 0.25, 0.25, 0.1066], ["O", "2b", 0.25, 0.75, 0.0319], ["Br", "2b", 0.25, 0.75, 0.6654]], "relaxed_in": "r²SCAN+rVV10", "starting_structure": "a measured one from the Crystallography Open Database"}, "ground_state": {"method": "r²SCAN+rVV10", "program": "dft", "energy_above_hull_meV_per_atom": 0, "band_gap_eV": 3.76, "magnetic_order": "none"}, "notes_on_the_results": {"notes": ["With 2% less and more volume (steps of 0.02 in ln V), and the shape and atoms relaxed, the pressure changes by +0.66 and −0.49 GPa, which is a bulk modulus of 28.7 GPa. Each 1% of volume changes a by 0.09%, b by 0.10% and c by 0.81%.", "The r²SCAN+rVV10 gap changes by +23 meV when squeezed and by −22 meV when stretched, so dE/d ln V is −1.11 eV and dE/dP is 38.9 meV per GPa.", "The least direct gap changes by +4 meV when squeezed and by −2 meV when stretched, so its dE/d ln V is −0.15 eV and its dE/dP is 5.2 meV per GPa.", "A slope of under 1 eV in the volume is within the method's error, so even its sign is unsure.", "The remaining notes are on the crystal's structure and ground state.", "Learned potentials relaxed some other structures of this formula and put them higher, and DFT didn't calculate them, so one may still be lower."]}, "run_times": {"this_property": ["r²SCAN+rVV10 relaxation in a fixed cell, 6 runs (6 atoms, 336 k-points): from 5 s (1 step) to 11 s (4 steps) on 16 vCPUs (AMD EPYC), summing to 48 s.", "r²SCAN+rVV10 single point with band energies, 3 runs (6 atoms, 80 k-points, bands at 72 k-points): 7 to 8 s each on 4 vCPUs (AMD EPYC), summing to 22 s.", "Together these used 14 vCPU-minutes."]}}